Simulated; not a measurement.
{"formula": "Zr4InC2P", "space_group": "P-6m2", "property": "Bader charges", "method": {"name": "r²SCAN, with Bader's analysis of the density", "program": "our DFT code", "known_error": "In our tests on over 100 crystals, our DFT code's and VASP's mean charges of an element differed by 0.01 e in the median, and by about 0.3 e at most, in perchlorates, where our DFT code's match a calculation with all the electrons."}, "notes": ["Sites are numbered by element in the order of the structure's list, and are given only where an element's atoms differ by 0.05 e or more.", "A Bader charge is not an oxidation state: in a salt it's usually smaller, and in an alloy it also counts how the atoms share the space.", "Our own script averages the atoms' charges, and gives any maximum of the density on a bond between two like atoms of a non-metal or metalloid to those atoms.", "Electrons between the atoms, as in an electride, count as an atom's unless the density has a maximum there."], "values": {"mean_charges_e": {"Zr": 1.73, "In": -0.98, "C": -2.19, "P": -1.58}, "charges_of_unlike_sites_e": {"Zr1": 1.83, "Zr2": 1.63}, "mean_basin_volumes_Å3": {"Zr": 13.6, "In": 30.0, "C": 15.4, "P": 21.9}}, "structure": {"cell": {"a": 3.417, "c": 13.573}, "sites": [["Zr", "2g", 0, 0, 0.3684], ["Zr", "2h", "1/3", "2/3", 0.1828], ["In", "1a", 0, 0, 0], ["C", "2i", "2/3", "1/3", 0.2719], ["P", "1d", "1/3", "2/3", 0.5]], "relaxed_in": "r²SCAN", "starting_structure": "a calculated one from the Open Quantum Materials Database"}, "ground_state": {"method": "r²SCAN", "program": "our DFT code", "energy_above_hull_meV_per_atom": 51, "magnetic_order": "none"}, "run_times": {"this_property": ["Our DFT code, r²SCAN single point with Bader charges (8 atoms, 900 k-points): 26 s on 4 vCPUs (AMD EPYC)."]}}